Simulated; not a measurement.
{"formula": "Ce2BiN", "space_group": "P4/nmm", "property": "magnetic ground state among collinear orders", "method": {"name": "r²SCAN+rVV10", "program": "dft", "known_error": "On compounds of Ce, Yb and the actinides in our tests, it told rightly whether a magnet has a net moment or is an antiferromagnet in 29 of 41, and gave moments to 30 of 43 that have no magnetic order."}, "notes": ["The moments are spins alone, and a site's is that within a sphere whose radius is about 0.4 of its atom's shortest bond.", "A label such as Ce1 counts that element's sites, in the structure's order.", "The values with spin–orbit coupling rest on a further run, with no atom moved and the spins started along c. All the others leave it out. A small change in Ce's spin doesn't show that the coupling matters little.", "The polarisation is averaged over about 0.1 eV.", "r²SCAN leaves the 4f electron of trivalent Ce at the Fermi level, which can make an insulator a metal. A partly filled 4f shell has several states in r²SCAN, and a calculation can end in one that is up to 0.1 eV per atom above the lowest.", "r²SCAN+rVV10 can give a metal moments that are too large, or that the real one lacks, and can choose the wrong order.", "The moment on Ce is the spin alone, without the orbital moment, which opposes the spin and is usually larger."], "caution": "Some of these results are doubtful; see the notes after them.", "structure": {"origin_choice": 2, "cell": {"a": 4.709, "c": 9.324}, "sites": [["Ce", "2a", 0.75, 0.25, 0], ["Ce", "2c", 0.25, 0.25, 0.3276], ["Bi", "2c", 0.25, 0.25, 0.6997], ["N", "2c", 0.25, 0.25, 0.0876]], "relaxed_in": "r²SCAN+rVV10", "starting_structure": "a calculated one from the Materials Project"}, "values": {"magnetic_order": "ferromagnetic", "kind_of_order_is_decided_in_this_method": false, "net_moment_μB_per_formula_unit": 1.93, "magnetisation_T": 0.22, "site_moments_μB": {"Ce1": 0.83, "Ce2": 0.91, "Bi": -0.04, "N": -0.06}, "spin_polarisation_at_fermi_level_percent": 85, "with_spin_orbit": {"sizes_of_spin_moments_μB": {"Ce": 0.86}, "net_spin_moment_μB_per_formula_unit": 1.91}, "without_it_on_the_same_k_points": {"sizes_of_spin_moments_μB": {"Ce": 0.87}, "net_spin_moment_μB_per_formula_unit": 1.94}, "list_of_orders_from_another_structure_or_filling": [{"order": "spins opposed in half of the Ce1–Ce1 pairs at 3.32 Å, 3/4 of the Ce1–Ce2 pairs at 3.85 Å, half of the Ce1–Ce1 pairs at 4.70 Å and 3/4 of the Ce1–Ce2 pairs at 6.69 Å", "energy_meV_per_magnetic_atom": -36}, {"order": "spins opposed in half of the Ce1–Ce1 pairs at 3.32 Å, 1/4 of the Ce1–Ce2 pairs at 3.85 Å, half of the Ce1–Ce1 pairs at 4.70 Å and 3/4 of the Ce1–Ce2 pairs at 6.69 Å", "energy_meV_per_magnetic_atom": -35}, {"order": "spins opposed in half of the Ce1–Ce1 pairs at 3.32 Å, 1/4 of the Ce1–Ce2 pairs at 3.85 Å, half of the Ce1–Ce1 pairs at 4.70 Å and 1/4 of the Ce1–Ce2 pairs at 6.69 Å", "energy_meV_per_magnetic_atom": -35}, {"order": "spins opposed in half of the Ce1–Ce1 pairs at 3.32 Å, half of the Ce1–Ce2 pairs at 3.85 Å, all of the Ce1–Ce1 pairs at 4.70 Å and half of the Ce1–Ce2 pairs at 6.69 Å", "energy_meV_per_magnetic_atom": -7.9}, {"order": "parallel spins", "energy_meV_per_magnetic_atom": 0}]}, "ground_state": {"method": "r²SCAN+rVV10", "program": "dft", "energy_above_hull_meV_per_atom": 0}, "notes_on_the_results": {"notes": ["By their coarse meshes of k-points, the list's energies can be several meV off.", "The magnetic order is undecided, since the lowest states are too close to rank with confidence. One of them has a net moment of 0.9 μB per formula unit, and the values are for another. The pairs that N bridges at over 140° are Ce–N–Ce at 4.71 Å (142°).", "This is the lowest state found from 14 collinear starts. The list's distances and energies, per Ce, are from rougher runs with fewer k-points, on the structure to which parallel spins first relaxed. With the two compared states relaxed and with the full k-points, the best other state (spins opposed in none of the Ce1–Ce1 pairs at 3.32 Å, half of Ce1–Ce2 at 3.85 Å, none of Ce1–Ce1 at 4.70 Å and half of Ce1–Ce2 at 6.69 Å) lies 1.6 meV per Ce higher. The list leaves out further states, from −30 up.", "Parallel spins gain 41 meV per Ce by a distortion that changes the crystal's symmetry, to which an opposed order led, and the comparison allows for that. Much of that gain may come from another filling of the f orbitals, and not from the atoms' moves.", "A distortion to a lower symmetry shifts atoms by up to 0.02 Å, which is averaged out in the structure that is given.", "The list is from before parallel spins gained 41 meV per Ce, so its differences hold much of that gain, and aren't couplings of the spins."]}}